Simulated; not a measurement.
{"formula": "Au2Zn2Bi", "space_group": "I4/mmm", "property": "plasma frequency and Fermi velocity", "method": {"name": "r²SCAN", "program": "The DFT code and BoltzTraP2 26.3.1", "known_error": "In our tests on 28 metals, its plasma frequencies missed the measured ones by 13% in the median and were mostly too high, most of all in the magnets Fe and FeSn, at 1.7 and 2.6 times the measured."}, "notes": ["BoltzTraP2 interpolated the bands from 525 irreducible k-points. The sums over the Fermi surface are at 300 K, without spin–orbit coupling. The plasma frequency is Drude's, unscreened. All electrons are taken to have one mean free path λ, which isn't calculated. Correlations that make electrons heavier are left out."], "structure": {"cell": {"a": 3.903, "c": 12.827}, "sites": [["Au", "4e", 0, 0, 0.3865], ["Zn", "4d", 0, 0.5, 0.25], ["Bi", "2a", 0, 0, 0]], "relaxed_in": "r²SCAN", "starting_structure": "a calculated one from the Alexandria database"}, "values": {"plasma_frequency_eV": 6.84, "rms_fermi_velocity_1e5_m_per_s": 9.97, "resistivity_times_mean_free_path_1e-16_ohm_m2": 10.8, "lowest_plasma_frequency_eV": 5.46, "highest_plasma_frequency_eV": 7.43, "resistivity_times_mean_free_path_along_best_axis_1e-16_ohm_m2": 9.38, "resistivity_times_mean_free_path_along_worst_axis_1e-16_ohm_m2": 15.6}, "ground_state": {"method": "r²SCAN", "program": "dft", "energy_above_hull_meV_per_atom": 82, "magnetic_order": "none"}, "notes_on_the_results": {"notes": ["The plasma frequency is 7.43 eV in the ab plane and 5.46 along c, with a root mean square of 6.84. On their own k-mesh, these sums have 0.35 states per eV and atom at the Fermi level.", "The resistivity times λ is 9.38 × 10⁻¹⁶ Ω m² in the ab plane and 15.6 along c, with a harmonic mean of 10.8."]}, "run_times": {"this_property": ["r²SCAN single point with band energies, 4 runs (5 atoms, 512 k-points): from 7 s (bands at 87 k-points) to 16 s (bands at 320 k-points) on 4 vCPUs (AMD EPYC), summing to 45 s.", "r²SCAN single point with band energies (5 atoms, 512 k-points, bands at 525 k-points): 7 s on 16 vCPUs (AMD EPYC).", "BoltzTraP2, band interpolation and Boltzmann transport, 3 runs (5 atoms, 5 bands): from 11 s (87 irreducible k-points) to 12 s (210 irreducible k-points) on 4 vCPUs (AMD EPYC), summing to 34 s.", "Together these used 7.1 vCPU-minutes."]}}